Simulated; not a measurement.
{"formula": "Y3Ru3Ga8", "space_group": "Immm", "property": "Bader charges", "method": {"name": "r²SCAN, with Bader's analysis of the density", "program": "our DFT code", "known_error": "In our tests on over 100 crystals, our DFT code's and VASP's mean charges of an element differed by 0.01 e in the median, and by about 0.3 e at most, in perchlorates, where our DFT code's match a calculation with all the electrons."}, "notes": ["Sites are numbered by element in the order of the structure's list, and are given only where an element's atoms differ by 0.05 e or more.", "A Bader charge is not an oxidation state: in a salt it's usually smaller, and in an alloy it also counts how the atoms share the space.", "Our own script averages the atoms' charges, and gives any maximum of the density on a bond between two like atoms of a non-metal or metalloid to those atoms.", "Electrons between the atoms, as in an electride, count as an atom's unless the density has a maximum there."], "structure": {"cell": {"a": 4.164, "b": 9.686, "c": 12.492}, "sites": [["Y", "2a", 0, 0, 0], ["Y", "4i", 0, 0, 0.3332], ["Ru", "2d", 0.5, 0, 0.5], ["Ru", "4h", 0, 0.2292, 0.5], ["Ga", "8l", 0, 0.2856, 0.1194], ["Ga", "8l", 0, 0.3661, 0.3303]], "relaxed_in": "r²SCAN", "starting_structure": "a calculated one from the Alexandria database"}, "values": {"mean_charges_e": {"Y": 1.66, "Ru": -0.92, "Ga": -0.28}, "charges_of_unlike_sites_e": {"Ru1": -0.82, "Ru2": -0.97, "Ga1": -0.17, "Ga2": -0.39}, "mean_basin_volumes_Å3": {"Y": 15.6, "Ru": 19.8, "Ga": 18.2}}, "ground_state": {"method": "r²SCAN", "program": "our DFT code", "energy_above_hull_meV_per_atom": 47, "magnetic_order": "none"}, "run_times": {"this_property": ["Our DFT code, r²SCAN single point with Bader charges (14 atoms, 375 k-points): 12 s on 16 vCPUs (AMD EPYC)."]}}